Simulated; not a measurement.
{"formula": "Sm2Mn3Sb4S12", "space_group": "P-1", "property": "the gap and the moments in a hybrid functional", "method": {"name": "a hybrid functional, starting from the crystal as relaxed in r²SCAN", "program": "dft", "settings": {"hybrid": "B3LYP"}, "run_in": "B3LYP", "as_run": ["The DFT code calculated the crystal as relaxed in r²SCAN, with no atom moved and in its magnetic order, in B3LYP, which has 20% exact exchange at every range, with parameters fitted to molecules."], "in_general": "Bands and any moments are made self-consistent in the hybrid from the ground state's magnetic order, with atoms held and without spin–orbit coupling. The less a crystal screens, the more exact exchange it needs. In our tests against 125 nonmagnetic solids' measured gaps, HSE06 was mostly nearer where PBE0 gave under 5 eV, which averaged 0.5 too wide. PBE0 was nearer above. Beyond 6.5 eV both fell short. The DFT code gives the levels and the moments, and our own scripts find the band edges among them.", "caveats": ["The 4f electrons of Sm are held in the core, so these bands lack their levels, some of which may really lie inside a gap.", "Our PAW files hold the 4f electrons of Sm in the core, as those of a trivalent ion, so its 4f moments and levels are left out unless a method treats that shell by name."]}, "notes": ["The DFT code calculated the crystal as relaxed in r²SCAN, with no atom moved and in its magnetic order, in B3LYP, which has 20% exact exchange at every range, with parameters fitted to molecules.", "The 4f electrons of Sm are held in the core, so these bands lack their levels, some of which may really lie inside a gap."], "values": {"band_gap_by_B3LYP_in_eV": 2.1}, "structure": {"cell": {"a": 3.877, "b": 10.202, "c": 12.133, "alpha": 93.6, "beta": 98.51, "gamma": 100.7}, "sites": [["Sm", "2i", 0.1135, 0.3455, 0.8622], ["Mn", "1a", 0, 0, 0], ["Mn", "2i", 0.2229, 0.9937, 0.3822], ["Sb", "2i", 0.2829, 0.7349, 0.8201], ["Sb", "2i", 0.493, 0.3351, 0.5523], ["S", "2i", 0.0832, 0.4712, 0.6526], ["S", "2i", 0.1373, 0.0857, 0.1964], ["S", "2i", 0.187, 0.862, 0.544], ["S", "2i", 0.2677, 0.443, 0.1018], ["S", "2i", 0.4174, 0.8187, 0.024], ["S", "2i", 0.478, 0.1967, 0.7123]], "relaxed_in": "r²SCAN", "starting_structure": "a measured one from the Crystallography Open Database"}, "notes_on_the_results": {"notes": ["Band gap (B3LYP): 2.10 eV, indirect. The least direct gap is 2.42 eV. That is in the zone of the magnetic cell, which is twice as large as the crystal's primitive cell and folds its bands. r²SCAN's own gap is 1.19 eV, and its least direct gap is 1.43 eV.", "Moments in B3LYP: Mn1 4.29 (4.24 before), Mn2 4.28 (4.23 before) μB, with a net moment of 0.00 μB per formula unit."]}, "run_times": {"this_calculation": ["B3LYP single point with band energies (42 atoms, 6 k-points, bands at 8 k-points, spin-polarised): 12 min on 32 vCPUs (AMD EPYC)."]}}